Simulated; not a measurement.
{"formula": "Cu2MgSnS4", "space_group": "I-42m", "property": "lattice thermal conductivity", "of": {"temperature_K": 300}, "method": {"name": "the phonons' Boltzmann equation with three-phonon, four-phonon and isotope scattering, and wave-like tunnelling between branches, on forces from r²SCAN", "program": "The DFT code, phono3py 4.13 and FourPhonon 1.3, with our own scripts for the force constants", "known_error": "In our test of r²SCAN near 300 K on 44 crystals that are bonded in three dimensions, it lay typically 13% above single crystals' measured values and 50% above polycrystals', and one in ten was off by a factor of 2."}, "notes": ["The crystal is taken as perfectly ordered, and any mixing of its elements on one kind of site, as in a solid solution, would usually lower the conductivity, and greatly if their masses differ widely.", "The conductivity is a mean over directions, for the perfect lattice as it is at 0 K, whether or not that survives to this temperature.", "The force constants were fitted to the forces in 140 randomly displaced supercells, with Born charges found by perturbation theory with r²SCAN.", "The strongest bonds set the cubic forces' share, which says little of a loosely held atom.", "The carriers' medians are weighted by the heat that each mode carries, and that of the free path needn't be the product of the other two. These medians follow whichever modes still carry the heat, so more scattering can raise them.", "Branches are counted from the lowest at each wavevector.", "The phonons' mesh has 1,210 wavevectors, and a listed mode's share of the heat is that of all its equivalent wavevectors together. The modes nearest Γ also stand for the longer waves that the mesh misses, so their shares, and those of the lowest frequencies, depend on the mesh. The four-phonon rates are sampled at random, so the lifetime and share of a mode that is scattered mostly that way can be far off.", "Tunnelling between branches is in the conductivity, and is left out of the shares of the heat and of the medians.", "The grains' walls are taken to scatter every phonon. The values by axis within one grain have the bulk crystal's tunnelling.", "Wavevectors q are in the reciprocal axes of the conventional cell.", "The values leave out spin–orbit coupling.", "The remaining notes are on the crystal's structure and ground state.", "r²SCAN puts Cu's and Ag's filled d levels too high, so such a compound's gap is typically 0.6 to 1.1 eV too narrow, and can close."], "structure": {"cell": {"a": 5.523, "c": 10.813}, "sites": [["Cu", "4d", 0, 0.5, 0.25], ["Mg", "2a", 0, 0, 0], ["Sn", "2b", 0, 0, 0.5], ["S", "8i", 0.2484, 0.2484, 0.3641]], "relaxed_in": "r²SCAN", "starting_structure": "a calculated one, made by putting other elements into a structure from the Materials Project or the Crystallography Open Database and relaxing it with the learned potential PET-OMat"}, "values": {"conductivity_W_per_m_K": 5.8, "conductivity_by_axis_W_per_m_K": {"a": 6.0, "b": 6.0, "c": 5.4}, "isotopically_pure_conductivity_W_per_m_K": 5.9, "conductivity_in_100_nm_grains_W_per_m_K": 2.6, "conductivity_by_axis_within_one_100_nm_grain_W_per_m_K": {"a": 2.8, "b": 2.8, "c": 2.3}, "frequency_below_which_heat_is_carried_in_100_nm_grains_cm-1": {"50%": 46, "90%": 87}, "percent_of_heat_by_the_lowest_three_branches_in_100_nm_grains": 85, "lattice_thermal_diffusivity_mm2_per_s": 3.2, "isochoric_heat_capacity_MJ_per_m3_K": 1.82, "heat_carriers": {"median_free_path_nm": 130, "median_speed_km_per_s": 2.5, "median_lifetime_ps": 45, "percent_of_heat_capacity_that_carries_half_the_heat": 0.42}, "frequency_below_which_heat_is_carried_cm-1": {"50%": 34, "90%": 59}, "percent_of_heat_by_frequency_cm-1": {"0 to 20": 22, "20 to 30": 20, "30 to 40": 15, "40 to 50": 20, "50 to 60": 13, "60 to 70": 3, "70 to 80": 2, "over 80": 5}, "percent_of_heat_by_branch": {"1": 40, "2": 35, "3": 19, "4": 1, "5": 1, "6": 0, "7 to 24": 4}, "modes_that_carry_the_most_heat": [{"branch": 1, "at": "q = (1/11, 0, 0)", "equivalent_wavevectors": 4, "frequency_cm-1": 16, "speed_km_per_s": 2.9, "lifetime_ps": 300, "percent_of_heat": 6.3}, {"branch": 2, "at": "q = (1/11, 0, 0)", "equivalent_wavevectors": 4, "frequency_cm-1": 17, "speed_km_per_s": 3.0, "lifetime_ps": 280, "percent_of_heat": 6.2}, {"branch": 3, "at": "q = (1/11, 0, 0)", "equivalent_wavevectors": 4, "frequency_cm-1": 26, "speed_km_per_s": 4.6, "lifetime_ps": 76, "percent_of_heat": 4.2}, {"branch": 1, "at": "q = (1/11, 0, 1/5)", "equivalent_wavevectors": 8, "frequency_cm-1": 16, "speed_km_per_s": 2.0, "lifetime_ps": 200, "percent_of_heat": 3.7}, {"branch": 3, "at": "q = (0, 0, 1/5)", "equivalent_wavevectors": 2, "frequency_cm-1": 29, "speed_km_per_s": 4.7, "lifetime_ps": 110, "percent_of_heat": 3.4}, {"branch": 3, "at": "q = (1/11, 0, 1/5)", "equivalent_wavevectors": 8, "frequency_cm-1": 41, "speed_km_per_s": 4.7, "lifetime_ps": 33, "percent_of_heat": 3.4}, {"branch": 2, "at": "q = (1/11, 0, 1/5)", "equivalent_wavevectors": 8, "frequency_cm-1": 25, "speed_km_per_s": 3.0, "lifetime_ps": 61, "percent_of_heat": 2.5}, {"branch": 2, "at": "q = (1/11, 1/11, 1/5)", "equivalent_wavevectors": 8, "frequency_cm-1": 23, "speed_km_per_s": 2.2, "lifetime_ps": 110, "percent_of_heat": 2.2}], "heat_capacity_weighted_anharmonic_linewidth_percent_of_frequency": 3.4, "cubic_forces_at_classical_thermal_displacements_percent_of_harmonic": 22, "four_phonon_percent_of_heat_carrying_phonons_scattering": 17, "tunnelling_percent_of_conductivity": 2}, "ground_state": {"method": "r²SCAN", "program": "dft", "energy_above_hull_meV_per_atom": 19, "magnetic_order": "none"}, "notes_on_the_results": {"notes": ["The conductivity would be 21% higher without four-phonon scattering, and unchanged in the relaxation-time approximation.", "Our own correction for the longest sound waves, which phono3py's mesh samples poorly, gives 17% of the conductivity.", "Tunnelling isn't calculated again for the mean values without four-phonon scattering, with one isotope of each element and in grains, but is held at 0.14 W/(m K).", "By the fitted force constants, the lowest optical mode at Γ is 76 cm⁻¹, moving the atoms mostly along c, with 92% of its kinetic energy on Cu; and the lowest mode of the waves that double the cell, at q = (1/2, 1/2, 0), is 55 cm⁻¹, moving the atoms mostly perpendicular to c, with 77% of its kinetic energy on Cu and 23% on S.", "A separate calculation of its harmonic spectrum, by frozen waves, found no imaginary mode at its own wavevectors."]}, "run_times": {"this_property": ["Drawing of randomly displaced supercells: 1 s on 4 vCPUs (Intel Xeon).", "r²SCAN single point, 68 runs: from 8 s (24 atoms, 32 k-points) to 27 s (40 atoms, 12 k-points) on 16 vCPUs (AMD EPYC), summing to 15 min.", "r²SCAN single point, 76 runs: from 13 s (24 atoms, 9 k-points) to 38 s (32 atoms, 12 k-points) on 4 vCPUs (AMD EPYC), summing to 32 min.", "r²SCAN DFPT permittivity and Born charges with their ground state (8 atoms, 245 k-points, 980-point k-mesh for the density and further k-points of its own for the field's response): 71 s on 16 vCPUs (AMD EPYC).", "phono3py and FourPhonon, phonon Boltzmann transport with three-phonon scattering and randomly sampled four-phonon processes, after a fit of force constants to given forces (8 atoms, 1,210 three-phonon q-points): 3.3 min on 16 vCPUs (AMD EPYC).", "Together these used 7.3 vCPU-hours."]}}